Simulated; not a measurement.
{"formula": "Ca2Cu[B(OH)4]2(OH)4", "space_group": "P-1", "property": "band gap", "method": {"name": "HSE06, without phonons or spin–orbit coupling", "program": "dft", "known_error": "In our tests on nine magnetic oxides of copper, HSE06's gap was always wider than the measured one, by 1.4 eV on average."}, "notes": ["Whether the gap is direct is judged in the zone of the magnetic cell, which is twice as large as the crystal's primitive cell and folds its bands.", "Excitations within a partly filled d shell can absorb light far below this gap.", "The remaining notes are on the crystal's structure and ground state.", "A real form can lie above another if it is made at high pressure or temperature. DFT can also misrank two forms, as r²SCAN puts rutile above anatase, and hcp Co above bcc.", "r²SCAN can choose the wrong magnetic order, or give one to a crystal that really has none."], "structure": {"cell": {"a": 5.666, "b": 5.692, "c": 8.032, "alpha": 83.28, "beta": 70.84, "gamma": 89.14}, "sites": [["Ca", "2i", 0.2235, 0.4957, 0.7619], ["Cu", "1a", 0, 0, 0], ["H", "2i", 0.0489, 0.0452, 0.6285], ["H", "2i", 0.2029, 0.2277, 0.1759], ["H", "2i", 0.1928, 0.636, 0.3794], ["H", "2i", 0.3021, 0.7091, 0.0417], ["H", "2i", 0.4391, 0.06, 0.8983], ["H", "2i", 0.4819, -0.0044, 0.3835], ["B", "2i", 0.2499, 0.2824, 0.4095], ["O", "2i", 0.1038, 0.2119, 0.5969], ["O", "2i", 0.0948, 0.2432, 0.2981], ["O", "2i", 0.1453, 0.6932, 0.0205], ["O", "2i", 0.3153, 0.1735, 0.9475], ["O", "2i", 0.3246, 0.5328, 0.3954], ["O", "2i", 0.4896, 0.1638, 0.3494]], "relaxed_in": "r²SCAN", "starting_structure": "a measured one from the Crystallography Open Database"}, "values": {"band_gap_eV": 4.4, "gap_type": "direct", "least_direct_gap_eV": 4.4, "sizes_of_the_largest_moments_within_atomic_spheres_μB": {"Cu": 0.73}}, "ground_state": {"method": "r²SCAN", "program": "dft", "energy_above_hull_meV_per_atom": 7, "band_gap_eV": 2.0, "magnetic_order": "antiferromagnetic"}, "notes_on_the_results": {"notes": ["The remaining notes are on the crystal's structure and ground state.", "The crystal lies 7 meV per atom above another structure of this formula, a measured one (COD 1565024) in space group P-1 too but with its atoms arranged differently."]}, "run_times": {"this_property": ["HSE06 single point with band energies (58 atoms, 18 k-points, bands at 9 k-points, spin-polarised): 2.2 min on 16 vCPUs (AMD EPYC)."]}}